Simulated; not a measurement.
{"fragment": "AlCpI2", "formula": "AlC5H5I2", "abbreviations": {"Cp": "cyclopentadienyl, C5H5"}, "face": "CoAl(110)", "about": "Part of a network of reactions for the thermal atomic layer deposition of CoAl on itself. The slab was cut from the crystal at rev-vdW-DF2's lattice (a = 2.839 Å), and is 6.2 Å thick, with its lowest 50% of atoms held and Al and Co outermost. It's the face that NiAl and RhAl have lowest in rev-vdW-DF2, and its surface energy is 5% above that of CoAl's own lowest, (210), at the middle of the film's range of chemical potentials. In rev-vdW-DF2's tests of this slab with Cl, CO and an adatom, a finer k-mesh than the energies' moved an energy of adsorption by up to 0.02 eV (0.8%), a wider cell (where the site was the same) by 0.006 eV (0.3%), and more held layers by 0.04 eV (1.9%), where the percentages are of those energies' mean size. The clean slab has no moment in rev-vdW-DF2, but r²SCAN+rVV10 has a magnetic state that is 41 meV an atom lower, which isn't used.", "method": "Plane-wave PAW DFT. rev-vdW-DF2 made the structures and vibrations, from starts that learned potentials proposed, and r²SCAN+rVV10, optB88-vdW and RPBE are single points on those structures. optB88-vdW is close kin to rev-vdW-DF2, so their agreement shows little, and RPBE has no dispersion, so it binds large fragments too weakly. A star marks what is adsorbed. Each fragment is alone in its cell on a clean face, where a film that grows is crowded and rough. Energies are electronic, with no zero-point energy unless they say so. The slab is Al32Co32, with its lowest 32 atoms held, in a cell of 0.91 nm² by 22.5 Å, with a dipole correction. Its k-mesh is 2×2 shifted for structures and 3×3 shifted for energies, which are extrapolated from a Gaussian smearing of 0.2 eV. Each energy had a search for lower electronic states. rev-vdW-DF2's also tested for a magnet, and the other methods have spin only where it found one. Free molecules and solids were relaxed in rev-vdW-DF2 too, in cells and meshes of their own, and each method has one cutoff for them and the slab. Atoms count as bonded within 1.22 times the sum of their covalent radii plus 0.1 Å, and hollows of different stacking aren't told apart. Wavenumbers are with the slab held still, so by the reduced mass the stretch of a bond to one of its atoms is too low, by up to about half where that atom is much the lighter.", "search": "The learned potential PET-MAD relaxed 112 starts, which were made by docking it at random sites. It then tried 96 changes to the lowest. Another learned potential relaxed 144 more starts. DFT relaxed 3 of the proposed structures. Its state came from none of those searches' starts, but from a second search or a saddle's descent.", "known_errors": ["Against 9 binding energies of H, O and small molecules on Ru, Rh and Ir, derived from measurements, the mean absolute error was 0.33 eV (29% of the mean size) in rev-vdW-DF2, 0.49 (43%) in r²SCAN+rVV10, 0.33 (29%) in optB88-vdW and 0.29 (25%) in RPBE. In rev-vdW-DF2, all of them were too strong. RPBE's error is mostly that of NH₃ and two alkanes, which it binds too weakly or not at all. In rev-vdW-DF2, 7 differences between them of over 0.2 eV (0.61 on average) were 25% off, and 100% had the right sign. So rev-vdW-DF2 missed our pass mark (0.2 eV and 25%, with differences under 50% off and 85% right in sign). Trends between faces are barely tested. No measured case had a halogen, a precursor or a large ligand, or was on Mo or a compound.", "In all 26 whole reactions that were checked against tabulated enthalpies (of metal halides, carbonyls and RuO₄), all four methods put the way from the gaseous precursor to the film too far uphill, by a mean 1.6 to 1.9 eV a molecule (47% to 57% of the mean size). Their spread doesn't show this error, and how it's shared among the steps is unknown.", "A random 75 early fragments were searched again, about three times as hard and from another seed. In rev-vdW-DF2 that found a state over 0.1 eV lower (3% of a mean formation energy) in 6 of them, by at most 0.8 eV. The larger ones among them had had about 50 to 65 starts on PET-MAD, where later ones have 112."], "first_starts_that_became_something_else_on_PET-MAD": {"Al(Cp)* + 2 I*": 75, "AlCpI* + I*": 11, "Al(cyclo[CCHCHCHCH])I2* + H*": 1}, "adsorption_energy_eV": {"reaction": "AlCpI2(g) → AlCpI2*", "rev-vdW-DF2": -4.19, "r²SCAN+rVV10": -4.72, "optB88-vdW": -3.92, "RPBE": -2.05, "range": "2.67 eV, 72% of their mean size (0.80 eV without RPBE)", "signs": "agree"}, "formation_energy_eV": {"reaction": "Al(solid) + 5 CH4(g) + 2 HI(g) → AlCpI2* + 8.5 H2(g)", "rev-vdW-DF2": -0.31, "r²SCAN+rVV10": -0.28, "optB88-vdW": -0.24, "RPBE": 2.57, "range": "2.88 eV, 339% of their mean size (0.07 eV without RPBE)", "signs": "differ, but only by RPBE's"}, "desorption": {"about": "Whole, by detailed balance with an ideal gas, assuming that every collision sticks with no barrier, on 15 sites a nm². It may react sooner. The adsorbate's atoms vibrate harmonically on a rigid slab, with imaginary modes and those under 50 cm⁻¹ raised to that, which understates the entropy of what is loosely bound.", "°C": [200, 300, 400], "rev-vdW-DF2_zero_point_change_on_adsorbing_eV": -0.04, "free_energy_of_adsorption_at_10_Pa_eV": {"rev-vdW-DF2": [-2.68, -2.36, -2.04], "r²SCAN+rVV10": [-3.21, -2.89, -2.57], "optB88-vdW": [-2.41, -2.09, -1.77], "RPBE": [-0.54, -0.22, 0.1]}, "log10_rate_constant_per_s": {"rev-vdW-DF2": [-24.9, -17.1, -11.7], "r²SCAN+rVV10": [-30.5, -21.8, -15.7], "optB88-vdW": [-22.0, -14.7, -9.7], "RPBE": [-2.1, 1.7, 4.3], "range": [28.4, 23.5, 20.0], "range_without_RPBE": [8.5, 7.1, 6.0]}}, "in_rev-vdW-DF2": {"bonded": "Al to 2 Al and 2 Co; C to 1 Co (×2); C to 1 Al and 1 Co (×2); C to 1 Al; I to 2 Al and 2 Co", "bonds_to_the_slab_Å": {"Al1–Co(s)": [2.3, 2.65], "Al1–Al(s)": [2.58, 3.0], "C2–Co(s)": [2.08], "C4–Co(s)": [2.08], "C4–Al(s)": [2.47], "C6–Co(s)": [2.07], "C6–Al(s)": [2.51], "C8–Co(s)": [2.09], "C10–Al(s)": [2.35], "I13–Co(s)": [2.59, 2.65], "I13–Al(s)": [3.05, 3.07]}, "own_bonds_Å": {"C2–C4": 1.45, "C4–C6": 1.5, "C6–C8": 1.45, "Al1–C10": 2.14, "C2–C10": 1.52, "C8–C10": 1.53, "Al1–I12": 2.54}, "bader_charge_e": -0.69, "bader_charges_e": {"Al1": 1.78, "C2": -0.19, "C4": -0.26, "C6": -0.24, "C8": -0.2, "C10": -0.7, "I12": -0.73, "I13": -0.36}, "work_function_eV": {"clean": 5.0, "with_it": 4.7}, "d_band_centre_of_the_bonded_atoms_when_clean_eV": -0.72, "largest_move_of_a_slab_atom_Å": 0.15, "wavenumbers_cm-1": "26 31 49 76 95 115 128 144 175 235 257 302 347 382 424 538 565 723 733 840 847 850 910 918 941 960 972 1028 1036 1135 1205 1245 1287 1312 2857 3022 3031 3040 3051", "poses_and_their_eV_above_it_on_the_structures_mesh": [["Al to 2 Al and 2 Co; C to 1 Co (×2); C to 1 Al and 1 Co (×2); C to 1 Al; I to 2 Al and 2 Co", 0.0], ["Al to 2 Al and 2 Co; C to 1 Co (×2); C to 1 Al and 1 Co (×2); I to 2 Al and 2 Co (×2)", 0.42], ["Al to 2 Al and 2 Co; C to 1 Al and 1 Co (×2); C to 1 Co (×2); I to 2 Al and 2 Co (×2)", 0.42]], "structure_Å": "Al1 0.00 0.00 1.80; C2 -1.98 2.43 1.90; H3 -1.27 3.10 2.39; C4 -3.37 2.81 1.81; H5 -3.74 3.72 2.30; C6 -4.19 1.56 1.82; H7 -5.16 1.55 2.33; C8 -3.29 0.44 1.88; H9 -3.62 -0.48 2.37; C10 -1.88 0.94 2.20; H11 -1.72 0.80 3.29; I12 1.15 -0.48 4.01; I13 -1.62 -2.89 2.11; Al(s) -1.59 0.66 -0.11; Al(s) 1.71 -1.66 -0.02; Co(s) 0.89 0.67 -0.21; Co(s) -0.76 -1.69 -0.09; Co(s) -2.44 2.96 -0.06; Al(s) -4.93 3.01 -0.10; Co(s) -4.04 0.68 -0.06; Al(s) -3.31 -1.63 -0.12; Al(s) 0.14 -3.99 -0.12; Co(s) -2.37 -3.92 -0.15"}, "notes_on_the_results": {"doubts": ["It is 0.42 eV higher in rev-vdW-DF2 in the lowest pose found with no bond past the usual limit.", "It has a ring that lies on the slab, and holds its Al by only one carbon, so it's well on the way to splitting."]}, "run_times": ["a search for a fragment's poses with the learned potential PET-MAD (77 atoms): 590 s on 16 vCPUs (Intel Xeon).", "relaxations with a learned potential, and not DFT (77 atoms): 38 s on one shared H100.", "rev-vdW-DF2 relaxation of a slab, 4 runs (64 to 77 atoms): 17 to 99 s each on 16 vCPUs (AMD EPYC, Intel Xeon).", "rev-vdW-DF2 single point on a slab, with a search for lower electronic states, 3 runs (64 to 77 atoms): 11 to 462 s each on 16 vCPUs (AMD EPYC).", "r²SCAN+rVV10 single point on a slab, with a search for lower electronic states, 2 runs (64 to 77 atoms): 62 to 199 s each on 16 vCPUs (AMD EPYC, Intel Xeon).", "optB88-vdW single point on a slab, with a search for lower electronic states, 2 runs (64 to 77 atoms): 23 to 82 s each on 16 vCPUs (AMD EPYC, Intel Xeon).", "RPBE single point on a slab, with a search for lower electronic states, 2 runs (64 to 77 atoms): 15 to 20 s each on 16 vCPUs (AMD EPYC).", "rev-vdW-DF2 force constants of an adsorbate by finite differences in the DFT code, 3 runs (77 atoms): 236 to 520 s each on 16 vCPUs (AMD EPYC, Intel Xeon)."]}